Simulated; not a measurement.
{"formula": "C14H14Cl2N4O4", "space_group": "P2_1/c", "property": "spin–orbit splittings at the band edges", "method": {"name": "r²SCAN with spin–orbit coupling", "program": "dft", "known_error": "In our tests on 11 semiconductors with no atom heavier than tellurium, r²SCAN's split-off energies were typically 5% under the measured ones (in Carrier and Wei, arXiv:cond-mat/0403409), while its gaps are usually too narrow, and its spin splittings have had only one test against measurement (Sakano et al., arXiv:1205.3005)."}, "notes": ["The bands, and so the gap, were made self-consistent with spin–orbit coupling, with no atom moved.", "The crystal has an inversion, which with time reversal keeps every level twofold, so no band's spins are split.", "Coordinates of k are in the reciprocal axes of the conventional cell.", "The remaining notes are on the crystal's structure and ground state.", "In a crystal of molecules, the gap in r²SCAN+rVV10 was typically 35 to 45% narrower than by G₀W₀ in our tests."], "structure": {"cell": {"a": 13.562, "b": 5.033, "c": 11.47, "beta": 104.58}, "sites": [["C", "4e", 0.0357, 0.0754, 0.4857], ["C", "4e", 0.0807, 0.1957, 0.0613], ["C", "4e", 0.227, 0.5819, 0.2485], ["C", "4e", 0.281, 0.1425, 0.805], ["C", "4e", 0.32, 0.5794, 0.1032], ["C", "4e", 0.3547, 0.2532, 0.7576], ["C", "4e", 0.3742, 0.1408, 0.6542], ["H", "4e", 0.0627, 0.0346, 0.4062], ["H", "4e", 0.1096, 0.6607, 0.7403], ["H", "4e", 0.1254, 0.5983, 0.3517], ["H", "4e", 0.1909, 0.5775, 0.5841], ["H", "4e", 0.2628, 0.224, 0.8845], ["H", "4e", 0.3329, 0.6726, 0.0229], ["H", "4e", 0.3975, 0.0749, 0.2992], ["O", "4e", 0.0477, 0.1176, 0.1458], ["O", "4e", 0.1572, 0.0868, 0.0281], ["N", "4e", 0.1545, 0.6991, 0.292], ["N", "4e", 0.2478, 0.6883, 0.1492], ["Cl", "4e", 0.4645, 0.2166, 0.0901]], "relaxed_in": "r²SCAN+rVV10", "starting_structure": "a measured one from the Crystallography Open Database"}, "values": {"r²SCAN_gap_without_the_coupling_eV": 2.11, "r²SCAN_gap_with_the_coupling_eV": 2.11, "valence_top_at": "zone-boundary point k = (0.5, 0.5, 0)", "conduction_bottom_at": "zone-boundary point k = (0.5, 0.5, 0)", "valence_spin_splitting_meV": 0, "valence_spin_splitting_coefficient_α_eV_Å": 0, "conduction_spin_splitting_meV": 0, "conduction_spin_splitting_coefficient_α_eV_Å": 0}, "ground_state": {"method": "r²SCAN+rVV10", "program": "dft", "energy_above_hull_meV_per_atom": 252, "magnetic_order": "none"}, "notes_on_the_results": {"notes": ["Without the coupling, neither edge is a threefold level that lies clear of the other bands, so no split-off energy is given."]}, "run_times": {"this_property": ["r²SCAN single point, 2 runs (76 atoms): 12 s (16 k-points) and 19 s (60 k-points) on 16 vCPUs.", "r²SCAN single point with band energies, 2 runs (76 atoms, 16 k-points): 18 s (bands at 22 k-points) and 19 s (bands at 45 k-points) on 16 vCPUs (AMD EPYC).", "r²SCAN+SOC single point with band energies (76 atoms, 16 k-points, with a search for the band edges over many further k-points): 56 s on 16 vCPUs (Intel Xeon).", "Together these used 33 vCPU-minutes."]}}